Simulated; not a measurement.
{"formula": "TiAl3", "space_group": "Pm-3m", "property": "dilute substitutional solute", "of": {"solute": "Mg"}, "method": {"name": "r²SCAN supercell, relaxed in a fixed cell and corrected for its strain", "program": "dft", "known_error": "In pure non-magnetic metals, plain r²SCAN missed 22 measured heats of solution by 0.13 eV on average and up to 0.5, 32 changes of volume by 0.6 Å³ and up to 3.8, with transition metals' the worst, and 18 bindings with a vacancy by 0.07 eV and up to 0.2, and all three heats at saturation were 0.3 to 0.7 eV too high; no compound was checked."}, "notes": ["One atom of Mg took the place of one of Ti or Al in a supercell of 48 atoms that repeats every 9.7 Å, and the atoms were relaxed in the fixed cell. Each of two unlike sites was calculated."], "caution": "The crystal's structure or ground state is in some doubt; see the notes after the results.", "structure": {"cell": {"a": 3.956}, "sites": [["Ti", "1a", 0, 0, 0], ["Al", "3c", 0, 0.5, 0.5]], "relaxed_in": "r²SCAN", "starting_structure": "a calculated one from the Materials Cloud three-dimensional crystals database, as copied in the data set Massive Atomic Diversity"}, "values": {"replaces": "Ti", "heat_of_solution_from_its_element_eV": 0.13, "chemical_potential_of_the_replaced_atom_for_that_heat_from_its_element_eV": -1.63, "heat_of_solution_at_saturation_eV": 0.29, "change_of_volume_Å3_per_solute_atom": 5.5, "strongest_binding_with_a_neighbouring_vacancy_that_is_not_rare_at_that_chemical_potential_eV": -0.16, "that_vacancy_is_of": "Ti"}, "ground_state": {"method": "r²SCAN", "program": "dft", "energy_above_hull_meV_per_atom": 33, "magnetic_order": "none"}, "notes_on_the_results": {"notes": ["Its heat of solution on Ti is 0.13 eV, counted from hcp Mg (space group P6_3/mmc). That is for the growth of the host that favours the solute most, with a chemical potential, counted from the element at 0 K, of −1.63 eV for Ti, in equilibrium with elemental Al. The heat would be 0.30 eV on Al, in the growth that favours each. So those differences needn't be site preferences. The Mg prefers the site of Ti to that of Al by 0.39 eV where the host is grown poorest in Ti, and the site of Al to that of Ti by 0.49 eV where it is poorest in Al. At saturation the heat on Ti is 0.29 eV, with chemical potentials, counted from the elements at 0 K, of 0.00 eV for Mg and −1.48 eV for Ti, in equilibrium with elemental Mg and solid Mg₃Ti₂Al₁₈ from the Materials Project. The higher the heat at saturation, the less dissolves.", "With the Mg on Ti, relaxing moves the nearest atoms: 12 Al by 0.02 Å outwards. The Mg stays on the site, and as nearest neighbours has 12 Al at 2.81 Å. By the cell's stress and the host's bulk modulus, each atom of Mg would swell the crystal by 5.5 Å³, or 36% of a mean atom's volume. This state has no moments, and no run started with one on the solute.", "On Al the Mg would change the volume by +4.6 Å³, and has 8 Al at 2.81 Å and 4 Ti at 2.85 Å.", "Its binding energy with a vacancy of Ti at 3.96 Å is −0.16 eV, so they repel. There the Mg, which is on Ti, moves 0.02 Å towards the empty site. With other neighbours it is 0.02 eV for Al at 2.80 Å. Each is counted from the solute and the vacancy in cells of their own, with every cell corrected for its strain. A lone vacancy takes −0.47 eV on Ti and 1.07 eV on Al, in the growth for which the heat of solution is given. A kind that takes over 0.3 eV more than the cheapest is rare, and its binding doesn't count.", "No site between the atoms was calculated. Each cell was relaxed again after the Mg, or a lone vacancy's neighbour, had been pushed 0.3 Å off its place, so that no symmetry could hold it. That gained no more than 0.02 eV. A lower form may still have been missed. Zero-point motion and the entropy of vibrations are left out.", "The remaining notes are on the crystal's structure and ground state.", "The crystal lies 33 meV per atom above another structure of this formula, in space group I4/mmm."]}, "run_times": {"this_property": ["Choice of a supercell: 3 s on 16 vCPUs (Intel Xeon).", "r²SCAN single point, 3 runs (4 atoms, 2,592 k-points): 10 to 18 s each on 4 vCPUs, summing to 45 s.", "r²SCAN single point, 12 runs: from 27 s (48 atoms, 3×3×3 k-mesh, spin-polarised) to 2.7 min (47 atoms, 6×6×6 k-mesh) on 16 vCPUs, summing to 14 min.", "r²SCAN relaxation in a fixed cell, 18 runs (3×3×3 k-mesh): from 16 s (48 atoms, 3 steps) to 47 s (47 atoms, 4 steps) on 16 vCPUs (AMD EPYC), summing to 9.1 min.", "Together these used 6.3 vCPU-hours.", "Its runs, timed or not, include those on the perfect crystal, but not any shared ones behind its elements' energies and its competing phases."]}}